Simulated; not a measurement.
{"molecule": "InCl(OH2)", "what": "The cross section and rate for the ionisation of aquachloroindium by electrons, with its polarisability, in the gas", "formula": "H2ClInO", "ligands": {"OH2": "aqua"}, "about": "Each species is calculated as one molecule in vacuum, in its lowest form found. Molecules are chosen to fill series, and some have never been made.", "series": ["The ions of MCl(OH2), in the gas", "The ions of In(OH2)X, in the gas", "The ions of InClL (L neutral), in the gas", "The ions of InClₙ(OH2), in the gas"], "method": {"structure": "The lowest form found of the neutral, a singlet, from starts that the learned potential OrbMol-v2 proposed. It was relaxed in ωB97X-D3(BJ), in PySCF.", "cross_section": "The binary-encounter-Bethe (BEB) model of Kim and Rudd (Phys. Rev. A 50, 3954), a formula with no fitted constant, on the binding and kinetic energies of Hartree–Fock orbitals from PySCF 2.15.1. Those are in def2-TZVP. The level with the largest share (96%) of the orbital that ωB97X-D3(BJ)'s ion lacks is moved to ωB97M-V's vertical ionisation energy, as is any that lies above that, and the others keep Hartree–Fock's energies, which are often too deep. The rates depend strongly on those levels, so they're rougher than the peak. It's the total over all the ions that a collision gives, but leaves out excitation followed by autoionisation. Orbitals of like energies are listed together. Atoms beyond Ne have that basis uncontracted, and SBKJC core potentials, after Huo and Kim (Chem. Phys. Lett. 319, 576). Ionisation from those cores is left out.", "on_G₀W₀'s_levels": "The same sum, on ωB97X-D3(BJ)'s orbitals in that basis, with their binding energies from PySCF's G₀W₀ (density-fitted, by analytic continuation), and with no level moved. Each estimates a band of the photoelectron spectrum, without spin–orbit coupling, though beyond about 20 eV a real band often breaks up into satellites. Levels that DFT puts deeper than 40 eV only keep DFT's energies, and are marked so. A level's make-up is Löwdin's, in the free atoms' orbitals.", "dipole_and_polarisability": "ωB97M-V without its VV10 term, in PySCF, with all electrons in x2c-TZVPPall and diffuse functions. The polarisability is the electronic part alone, from the dipole in small static fields."}, "checks_against_measurements": ["On 13 measured peak cross sections of main-group molecules (etchants, CO2 and halides of Si, Ga, Ge and Sn), BEB on Hartree–Fock's levels is off by a mean of 1.54 Å² (20.6%), and it misses the limits that were set beforehand (20% in values, 50% in their differences, and 85% of those with the right sign). Its mean signed error is -9.8%, and its largest is 3.71 Å². Its differences between related molecules are 38% off, and 10 of the 11 that are clearly not zero have the right sign. On those 13, BEB on G₀W₀'s levels is off by 22.7%, and misses the limits too. On 7 more (alcohols, oxides of nitrogen and C2H2), which are too few to judge, the two are off by 12.5% and 20.6%, or 16.1% and 19.5% with a rough value for SiMe4.", "The rates, and the cross sections away from the peak, aren't checked.", "On 240 measured photoelectron bands up to 20 eV, of 50 small closed-shell molecules with no metal (matched in order), G₀W₀ is off by a mean of 0.24 eV (1.6%) and at most 1.0 eV, which passes the limit of 3% that was set beforehand. On 58 measured first bands of closed shells, many with heavy atoms, G₀W₀ is off by a mean of 0.15 eV (1.3%) and at most 0.5 eV, which passes the limit of 3% that was set beforehand. Radicals' aren't checked.", "On 16 measured polarisabilities (of hydrides, halides, three metallocenes and OsO4), ωB97M-V is off by a mean of 0.31 Å³ (3.6%), which passes the limit of 6% that was set beforehand, as do its trends. It had no case like this one, so this counts as unchecked."], "vertical_ionisation_energy_eV": {"ωB97M-V": 9.15, "PBE0-D3(BJ)": 9.04, "r²SCAN-D4": 9.02, "B2GP-PLYP-D3(BJ)": 9.18, "CCSD(T)": 9.22}, "Hartree–Fock_orbitals_[binding_eV,kinetic_eV,electrons]": [[8.8, 19.9, 2, "moved to the ionisation energy"], [11.4, 23.0, 4], [13.0, 26.2, 2], [15.2, 56.3, 2], [17.0, 56.3, 2], [20.5, 48.6, 2], [27.0, 67.8, 2], [27.8, 122.9, 8], [28.5, 69.0, 2], [37.7, 71.4, 2], [97.3, 89.5, 6], [144.7, 59.8, 2], [560.5, 794.4, 2]], "BEB_cross_section_Å²": {"10 eV": 0.182, "12 eV": 0.745, "15 eV": 2.13, "20 eV": 4.26, "30 eV": 6.95, "50 eV": 9.25, "70 eV": 9.73, "100 eV": 9.48, "200 eV": 7.69, "500 eV": 4.67, "1000 eV": 2.89}, "its_peak": {"eV": 74, "Å²": 9.74}, "BEB_rate_coefficient_for_Maxwellian_electrons_m³_per_s": {"kT = 2 eV": {"value": 3.9e-16, "with_the_methods'_highest_and_lowest_ionisation_energies": [3.8e-16, 4.1e-16]}, "kT = 3 eV": {"value": 2.8e-15, "with_the_methods'_highest_and_lowest_ionisation_energies": [2.7e-15, 2.9e-15]}, "kT = 5 eV": {"value": 1.6e-14, "with_the_methods'_highest_and_lowest_ionisation_energies": [1.6e-14, 1.6e-14]}, "kT = 10 eV": {"value": 7.4e-14, "with_the_methods'_highest_and_lowest_ionisation_energies": [7.3e-14, 7.5e-14]}}, "on_G₀W₀'s_levels": {"G₀W₀_levels_[binding_eV,kinetic_eV,electrons,make-up]": [[9.2, 22.8, 2, "51% In 5s, 33% Cl 3p"], [10.7, 23.8, 4, "94% Cl 3p"], [12.3, 40.0, 2, "40% O 2p, 39% Cl 3p"], [13.6, 44.3, 2, "59% O 2p"], [15.4, 55.0, 2, "77% O 2p"], [19.4, 49.6, 2, "68% O 2p, 28% H 1s"], [23.3, 85.7, 2, "63% In 4d, 33% Cl 3s"], [24.3, 49.7, 2, "57% Cl 3s, 36% In 4d"], [24.6, 121.5, 8, "100% In 4d"], [32.9, 71.7, 2, "70% O 2s, 25% H 1s"], [85.0, 89.8, 6, "100% In 4p", "DFT's"], [128.1, 60.5, 2, "100% In 4s", "DFT's"], [523.8, 793.8, 2, "100% O 1s", "DFT's"]], "BEB_cross_section_Å²": {"10 eV": 0.167, "12 eV": 0.93, "15 eV": 2.49, "20 eV": 4.79, "30 eV": 7.8, "50 eV": 10.3, "70 eV": 10.8, "100 eV": 10.5, "200 eV": 8.53, "500 eV": 5.17, "1000 eV": 3.19}, "its_peak": {"eV": 72, "Å²": 10.8}, "BEB_rate_coefficient_for_Maxwellian_electrons_m³_per_s": {"kT = 2 eV": 4.5e-16, "kT = 3 eV": 3.2e-15, "kT = 5 eV": 1.8e-14, "kT = 10 eV": 8.3e-14}, "agreement": "Its first level, at 9.16 eV, is within 1% of ωB97M-V's vertical ionisation energy. Its peak is 11% above that on Hartree–Fock's levels, and its rate at kT = 3 eV is 15% above theirs."}, "in_ωB97M-V": {"dipole_moment_D": 3.34, "mean_polarisability_Å³": 10.2}, "atoms_in_ωB97X-D3(BJ)_Å": "In 0.000 0.000 0.000; Cl -0.864 0.018 -2.311; O -1.473 2.223 -0.250; H -1.194 3.143 -0.248; H -1.624 1.974 -1.176", "run_times": ["ωB97X-D3(BJ) relaxations of a neutral species, with its vibrations, and its single points in four functionals and with spin–orbit coupling, and its ions at that structure, its Hartree–Fock orbitals and its dipole in small fields, in PySCF (5 atoms): 317 s on 4 vCPUs (AMD EPYC).", "ωB97X-D3(BJ) single points of a neutral and its cation, with the neutral's Hartree–Fock orbitals and G0W0 levels, in PySCF (5 atoms): 42 s on 4 vCPUs (AMD EPYC)."]}